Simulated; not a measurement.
{"formula": "CeRu4P12", "space_group": "Im-3", "property": "relaxed structure and ground state", "method": {"name": "rev-vdW-DF2", "program": "VASP 6.6.1", "in_general": "The crystal is relaxed with density functional theory in VASP, a plane-wave PAW code, using rev-vdW-DF2, a nonlocal van der Waals functional, with spin. DFT starts from a learned potential's guess (PET-MAD or PET-OMat) where that lies near the starting structure, and from the starting structure too where the guess goes far. A few collinear magnetic orders are tried wherever a moment survives, and the relaxation keeps the starting symmetry unless such an order lowers it. All this is at 0 K, for perfectly ordered crystals, without zero-point energy, spin–orbit coupling or a Hubbard U. VASP gives the energies, forces and stresses, and our own optimiser moves the atoms and the cell, with the stress corrected for the finite cutoff."}, "notes": ["Ce's 4f electrons are in the valence. Functionals often place such levels poorly, and we haven't tested rev-vdW-DF2 on them."], "values": {"volume_Å3_per_atom": 15.47, "density_g_per_cm3": 5.78, "formation_energy_eV_per_atom": -0.718, "band_gap_eV": 0.17, "least_direct_gap_eV": 0.17, "magnetic_order": "none"}, "structure": {"cell": {"a": 8.073}, "sites": [["Ce", "2a", 0, 0, 0], ["Ru", "8c", 0.25, 0.25, 0.25], ["P", "24g", 0, 0.1442, 0.3555]], "relaxed_in": "rev-vdW-DF2", "starting_structure": "a calculated one from the Materials Project", "before_relaxation": {"space_group": "Im-3", "cell": {"a": 8.055}, "sites": [["Ce", "2a", 0, 0, 0], ["Ru", "8c", 0.25, 0.25, 0.25], ["P", "24g", 0, 0.1433, 0.3565]]}}, "notes_on_the_results": {"notes": ["Relaxed CeRu₄P₁₂: space group Im-3, 17 atoms in the primitive cell, 15.47 Å³ per atom, 5.78 g/cm³", "Neighbours: Ce has 12 P at 3.10 Å and 8 Ru at 3.50 Å. Ru has 6 P at 2.35 Å and 2 Ce at 3.50 Å [RuP₆ octahedron, angles 82 to 98°]. P has 2 P at 2.33 Å, 2 Ru at 2.35 Å and 1 Ce at 3.10 Å.", "Formation energy: −0.718 eV per atom, from fcc Ce (space group Fm-3m), hcp Ru (space group P6_3/mmc) and black P (space group Cmce; measured enthalpies usually start from red P or else from white P, which lies higher).", "Magnetism: no moments survive from a start with parallel spins. The first, coarse run had moments, which died in the relaxation.", "Band gap (rev-vdW-DF2): 0.17 eV, direct, at Γ."]}, "run_times": {"this_calculation": ["VASP, rev-vdW-DF2 single point, 3 runs (17 atoms): from 73 s (3×3×3 k-mesh, spin-polarised, light settings) to 4.6 min (5×5×5 k-mesh) on 32 vCPUs, summing to 10 min.", "The learned potential PET-OMat, finite-difference Hessian to precondition DFT's relaxation, 2 runs (17 atoms): 10 to 11 s each on 4 vCPUs (AMD EPYC).", "VASP, rev-vdW-DF2 relaxation, 2 runs (17 atoms, 5×5×5 k-mesh, spin-polarised, 3 steps): 6.0 to 7.8 min each on 32 vCPUs.", "VASP, rev-vdW-DF2 single point with band energies (17 atoms, 5×5×5 k-mesh, bands at 70 k-points): 8.7 min on 32 vCPUs (AMD EPYC).", "Together these used 17 vCPU-hours."]}}